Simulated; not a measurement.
{"material": "Zr₂Pd on AlGaN₂(0001)", "family": "contacts to nitride semiconductors", "design": {"semiconductor": "AlGaN2", "face": "(0001)", "contact": "Zr2Pd"}, "name": "Zr₂Pd on AlGaN₂(0001)", "semiconductor": "AlGaN2", "semiconductor_face": "(0001)", "contact": "Zr2Pd", "contact_structure": "relaxed from COD 1522408", "contact_space_group": "I4/mmm", "spin": "none, so any magnetic order is left out", "terminating_element": null, "segregated_element": null, "method": "Periodic cells of alternating semiconductor and contact, each with two interfaces and its own orientation of the contact, which takes the strain. The learned potential PET-MAD chose each cell's endings and arrangement. Our DFT code then relaxed all but the semiconductor's middle in r²SCAN (PAW, 480 eV). A barrier joins r²SCAN's Fermi level to the bulk's HSE06 band edges through the electrostatic potential in that middle, with spin–orbit coupling in the valence edge. It is the named face's, and the interface energy is the mean of that face's and the opposite one's. The interface energy is against the bulk semiconductor and the strained contact, whose strain energy is the learned potential's, at the chemical potentials given, which are in the middle of any range that is left free, and against the pure element for any added atoms. That with no reservoir has each cell at the potentials that favour it least, of those that the two crystals allow with the difference between the two mixed elements held as given. A relaxation has settled once its forces are under 0.12 eV/Å and the next step promises under 0.03 eV, or once they are under 0.35 eV/Å and two steps have gained under 0.03 eV.", "check_against_measurements": {"summary": "This method failed its comparison with measurements on such contacts. Against published electron barriers of 13 contacts on GaN and AlN, it was 1.16 eV off (root mean square), though studies of n-type and p-type layers differ by more than that among themselves. Within one study, the difference between two contacts was 1.00 eV off, which is worse than the 0.42 eV of predicting none. AlGaN₂, BN, most compounds and interface energies are unchecked. That comparison came before the search was made to favour stoichiometric faces, and a rerun of most of its cases was still worse than predicting none. The calculated gaps of GaN and AlN are 3.15 and 5.61 eV, against a measured 3.43 (Liu et al., MRS Proceedings) and 6.02 (Physical Review B 82, 075208, 2010). So these values are this method's, and aren't known to be a real contact's.", "properties": {}}, "notes": ["across this face the ordered alloy is a stack of pure planes, and each face is tried with only three of its four endings, so which parent compound's layer the contact meets, and a surplus of up to a plane, needn't be a preference", "on this polar face the barrier is rough, as the potential's slope in the semiconductor's middle is followed in a straight line to the face", "every interface is clean and at 0 K; the search lets the outer 3 to 4 Å of each crystal mix, which for a reactive metal can take up most or all of the contact, as that may be only 11 Å thick", "the search is short and can miss the lowest arrangement, and the barriers have no image lowering or band bending", "the k-mesh is shifted to leave out the zone's centre, so states at a band's very edge aren't sampled; a negative barrier means that the Fermi level lies in the band, and its size is rough", "VASP supplied the band edges' small steps from the k-mesh to the true extrema, and the spin–orbit shift", "the two mixed elements' chemical potentials differ as the energies of formation of AlN and GaN do, or as nearly as the contact allows", "in choosing the cells, any more or less N than a stoichiometric face has was priced at whichever end of the semiconductor's range of chemical potentials favours it least", "AlGaN₂ is an ordered crystal, which stands for the alloy with equal parts", "the search could add or remove outer atoms, so the element that meets the contact needn't be the one that usually ends this face"], "caution": "Some of these results are doubtful; see the notes after them.", "electron_barrier_eV": 1.31, "hole_barrier_eV": 2.87, "hse06_band_gap_eV": 4.18, "interface_energy_J_per_m2": -0.69, "interface_energy_with_no_reservoir_J_per_m2": 0.18, "values_are": "means over the cells", "cells_without_a_result": 0, "barrier_standard_error_eV": 0.27, "barrier_standard_error_is": "from the 0.27 eV by which such a contact's cells usually scatter", "chemical_potentials_against_the_elements_eV": {"Al": -2.6, "Ga": -0.65, "N": -0.65, "Zr": -0.38, "Pd": -0.75}, "cells": [{"contact_face": "(101)", "contact_strains_percent": [-3.6, -5.6], "area_angstrom2": 68.5, "formula": "Al32Ga33N73Pd12Zr30", "electron_barrier_eV": 1.31, "hole_barrier_eV": 2.87, "interface_energy_J_per_m2": -0.69, "rough_electron_barrier_at_the_opposite_face_eV": 0.29, "k_mesh": [4, 4, 1], "largest_force_eV_per_angstrom": 0.093, "relaxation_settled": true, "thickest_mixed_layer_angstrom": 1.7, "contact_atoms": 42, "contact_atoms_over_3.6_angstrom_from_the_semiconductors": 17, "structure_from_the_learned_potential": {"lattice_angstrom": [[6.291, 0.0, 0.0], [0.0, 10.896, 0.0], [0.141, -4.664, 33.645]], "species": ["Pd", "Pd", "Pd", "Pd", "N", "Ga", "Zr", "Zr", "Zr", "Zr", "Zr", "Zr", "N", "N", "N", "N", "N", "N", "N", "N", "Ga", "Ga", "Ga", "Ga", "Ga", "Ga", "Ga", "Ga", "N", "N", "N", "N", "N", "N", "N", "N", "Al", "Al", "Al", "Al", "Al", "Al", "Al", "Al", "N", "N", "N", "N", "N", "N", "N", "N", "Ga", "Ga", "Ga", "Ga", "Ga", "Ga", "Ga", "Ga", "N", "N", "N", "N", "N", "N", "N", "N", "Al", "Al", "Al", "Al", "Al", "Al", "Al", "Al", "N", "N", "N", "N", "N", "N", "N", "N", "Ga", "Ga", "Ga", "Ga", "Ga", "Ga", "Ga", "Ga", "N", "N", "N", "N", "N", "N", "N", "N", "Al", "Al", "Al", "Al", "Al", "Al", "Al", "Al", "N", "N", "N", "N", "N", "N", "N", "N", "Ga", "Ga", "Ga", "Ga", "Ga", "Ga", "Ga", "Ga", "Al", "Al", "Al", "Al", "N", "N", "N", "N", "N", "N", "N", "N", "Al", "Al", "Al", "Al", "N", "N", "N", "N", "Zr", "Zr", "Zr", "Zr", "N", "N", "N", "N", "Zr", "Zr", "Zr", "Zr", "Pd", "Pd", "Pd", "Pd", "Zr", "Zr", "Zr", "Zr", "Zr", "Zr", "Zr", "Zr", "Pd", "Pd", "Pd", "Pd", "Zr", "Zr", "Zr", "Zr", "Zr", "Zr", "Zr", "Zr"], "cartesian_positions_angstrom": [[3.004, 10.328, -14.202], [4.766, 4.816, -14.429], [6.161, 10.184, -13.975], [1.252, 4.882, -14.328], [6.154, 8.085, -14.01], [3.033, 6.49, -13.653], [4.654, 0.998, -12.426], [1.497, 0.979, -12.408], [5.64, 6.781, -12.594], [3.138, 3.972, -12.187], [3.05, 8.73, -12.161], [6.286, 3.69, -12.191], [3.146, 10.899, -10.696], [4.708, 8.117, -10.696], [-0.0, 0.086, -10.636], [1.553, 2.746, -10.634], [4.704, 2.744, -10.641], [1.627, 8.176, -10.597], [6.272, 5.45, -10.578], [3.144, 5.323, -10.43], [4.771, 9.973, -9.935], [1.535, 10.005, -9.887], [3.133, 1.817, -9.856], [3.161, 7.144, -9.836], [6.273, 1.825, -9.804], [0.053, 7.288, -9.847], [1.532, 4.576, -9.757], [4.742, 4.567, -9.741], [4.722, 9.983, -7.989], [1.571, 9.997, -7.957], [3.143, 1.821, -7.94], [3.153, 7.251, -7.913], [6.285, 1.826, -7.902], [0.007, 7.27, -7.928], [1.554, 4.534, -7.859], [4.731, 4.531, -7.848], [3.15, 10.888, -7.341], [6.287, 10.888, -7.325], [4.719, 8.178, -7.323], [1.584, 8.181, -7.318], [1.569, 2.719, -7.284], [4.713, 2.718, -7.279], [3.143, 5.445, -7.274], [6.29, 5.46, -7.262], [-0.003, -0.004, -5.46], [3.147, -0.003, -5.47], [1.572, 2.718, -5.43], [-0.002, 5.458, -5.414], [4.713, 2.718, -5.426], [3.143, 5.45, -5.423], [1.574, 8.178, -5.453], [4.718, 8.178, -5.456], [4.716, 9.989, -4.75], [1.574, 9.991, -4.753], [-0.002, 1.809, -4.742], [4.716, 4.54, -4.736], [3.143, 1.806, -4.741], [1.571, 4.539, -4.735], [0.001, 7.277, -4.742], [3.147, 7.271, -4.746], [4.718, 9.988, -2.798], [1.573, 9.988, -2.798], [0.0, 1.816, -2.798], [4.718, 4.54, -2.798], [3.145, 1.816, -2.798], [1.573, 4.54, -2.798], [0.0, 7.264, -2.798], [3.145, 7.264, -2.798], [0.0, 0.0, -2.226], [3.145, 0.0, -2.226], [1.573, 2.724, -2.226], [0.0, 5.448, -2.226], [4.718, 2.724, -2.226], [3.145, 5.448, -2.226], [1.573, 8.172, -2.226], [4.718, 8.172, -2.226], [0.0, 0.0, -0.334], [3.145, 0.0, -0.334], [1.573, 2.724, -0.334], [0.0, 5.448, -0.334], [4.718, 2.724, -0.334], [3.145, 5.448, -0.334], [1.573, 8.172, -0.334], [4.718, 8.172, -0.334], [4.718, 9.988, 0.334], [1.573, 9.988, 0.334], [0.0, 1.816, 0.334], [4.718, 4.54, 0.334], [3.145, 1.816, 0.334], [1.573, 4.54, 0.334], [0.0, 7.264, 0.334], [3.145, 7.264, 0.334], [4.718, 9.988, 2.3], [1.573, 9.988, 2.3], [0.0, 1.816, 2.3], [4.718, 4.54, 2.3], [3.145, 1.816, 2.3], [1.573, 4.54, 2.3], [0.0, 7.264, 2.3], [3.145, 7.264, 2.3], [0.0, 0.0, 2.872], [3.145, 0.0, 2.872], [1.573, 2.724, 2.872], [0.0, 5.448, 2.872], [4.718, 2.724, 2.872], [3.145, 5.448, 2.872], [1.573, 8.172, 2.872], [4.718, 8.172, 2.872], [-0.001, -0.0, 4.779], [3.145, -0.001, 4.776], [1.572, 2.728, 4.773], [-0.001, 5.45, 4.786], [4.717, 2.728, 4.772], [3.146, 5.45, 4.785], [1.573, 8.17, 4.77], [4.717, 8.169, 4.77], [4.717, 9.978, 5.414], [1.574, 9.979, 5.413], [-0.0, 1.821, 5.409], [4.718, 4.539, 5.423], [3.145, 1.82, 5.408], [1.572, 4.54, 5.422], [-0.0, 7.274, 5.425], [3.145, 7.273, 5.425], [1.576, 2.702, 7.954], [4.714, 2.702, 7.955], [1.574, 8.155, 7.999], [4.717, 8.156, 8.0], [3.146, 7.276, 7.399], [6.291, 7.278, 7.4], [-0.0, 1.821, 7.387], [3.146, 1.819, 7.382], [4.719, 4.533, 7.427], [4.716, 9.973, 7.401], [1.574, 4.533, 7.429], [1.575, 9.972, 7.401], [3.147, 5.475, 7.932], [0.0, 5.475, 7.929], [3.145, 0.006, 7.905], [6.291, 0.001, 7.894], [-0.001, 5.561, 9.822], [3.146, 5.563, 9.826], [3.143, 0.064, 9.793], [6.288, 0.045, 9.776], [1.571, 4.579, 10.712], [1.571, 10.024, 10.741], [4.714, 10.024, 10.742], [4.718, 4.579, 10.716], [4.701, 2.666, 9.882], [1.577, 8.13, 9.919], [4.714, 8.13, 9.918], [1.588, 2.665, 9.881], [0.002, 7.288, 11.117], [3.147, 7.283, 11.135], [6.29, 1.814, 10.938], [3.143, 1.816, 11.011], [3.146, 3.62, 13.009], [1.578, 8.663, 13.2], [4.744, 8.663, 13.2], [0.016, 3.569, 12.998], [4.734, 5.714, 13.797], [0.014, 0.01, 13.787], [1.568, 5.721, 13.794], [3.158, -0.03, 13.849], [4.712, 2.404, 14.909], [0.007, 7.839, 15.299], [1.598, 2.409, 14.929], [3.155, 7.809, 15.29], [4.692, 9.712, 16.498], [0.006, 4.468, 15.98], [1.611, 9.72, 16.476], [3.153, 4.514, 15.967], [4.744, 6.418, 17.422], [0.005, 0.959, 16.998], [1.566, 6.4, 17.409], [3.149, 0.992, 17.151], [4.694, 3.408, 18.227], [0.027, 8.629, 18.737], [1.576, 3.369, 18.299], [3.152, 8.745, 18.759]]}, "structure_relaxed_in_r2scan": {"lattice_angstrom": [[6.291, 0.0, 0.0], [0.0, 10.896, 0.0], [0.129, -4.805, 33.656]], "species": ["Pd", "Pd", "Pd", "Pd", "N", "Ga", "Zr", "Zr", "Zr", "Zr", "Zr", "Zr", "N", "N", "N", "N", "N", "N", "N", "N", "Ga", "Ga", "Ga", "Ga", "Ga", "Ga", "Ga", "Ga", "N", "N", "N", "N", "N", "N", "N", "N", "Al", "Al", "Al", "Al", "Al", "Al", "Al", "Al", "N", "N", "N", "N", "N", "N", "N", "N", "Ga", "Ga", "Ga", "Ga", "Ga", "Ga", "Ga", "Ga", "N", "N", "N", "N", "N", "N", "N", "N", "Al", "Al", "Al", "Al", "Al", "Al", "Al", "Al", "N", "N", "N", "N", "N", "N", "N", "N", "Ga", "Ga", "Ga", "Ga", "Ga", "Ga", "Ga", "Ga", "N", "N", "N", "N", "N", "N", "N", "N", "Al", "Al", "Al", "Al", "Al", "Al", "Al", "Al", "N", "N", "N", "N", "N", "N", "N", "N", "Ga", "Ga", "Ga", "Ga", "Ga", "Ga", "Ga", "Ga", "Al", "Al", "Al", "Al", "N", "N", "N", "N", "N", "N", "N", "N", "Al", "Al", "Al", "Al", "N", "N", "N", "N", "Zr", "Zr", "Zr", "Zr", "N", "N", "N", "N", "Zr", "Zr", "Zr", "Zr", "Pd", "Pd", "Pd", "Pd", "Zr", "Zr", "Zr", "Zr", "Zr", "Zr", "Zr", "Zr", "Pd", "Pd", "Pd", "Pd", "Zr", "Zr", "Zr", "Zr", "Zr", "Zr", "Zr", "Zr"], "cartesian_positions_angstrom": [[3.051, 10.383, -14.112], [4.79, 4.875, -14.545], [6.135, 10.272, -14.06], [1.25, 4.942, -14.378], [6.109, 8.179, -13.951], [3.075, 6.479, -13.74], [4.659, 0.995, -12.433], [1.491, 0.984, -12.437], [5.774, 6.68, -12.695], [3.139, 4.038, -12.234], [3.074, 8.632, -12.22], [6.268, 3.648, -12.237], [3.152, 10.925, -10.626], [4.71, 8.12, -10.659], [0.005, 0.076, -10.606], [1.535, 2.742, -10.572], [4.71, 2.741, -10.588], [1.642, 8.177, -10.56], [6.279, 5.444, -10.527], [3.133, 5.334, -10.402], [4.76, 9.968, -9.95], [1.552, 10.004, -9.905], [3.126, 1.84, -9.867], [3.168, 7.155, -9.839], [6.269, 1.82, -9.81], [0.046, 7.288, -9.88], [1.528, 4.563, -9.767], [4.74, 4.562, -9.767], [4.721, 9.983, -7.958], [1.573, 9.996, -7.929], [3.141, 1.827, -7.902], [3.156, 7.252, -7.888], [6.282, 1.821, -7.867], [0.006, 7.27, -7.916], [1.555, 4.531, -7.829], [4.729, 4.531, -7.831], [3.15, 10.894, -7.354], [6.288, 10.887, -7.335], [4.724, 8.179, -7.336], [1.581, 8.18, -7.338], [1.567, 2.717, -7.288], [4.712, 2.72, -7.286], [3.143, 5.441, -7.293], [6.289, 5.46, -7.282], [-0.001, -0.006, -5.44], [3.149, -0.003, -5.45], [1.572, 2.719, -5.407], [-0.002, 5.46, -5.403], [4.714, 2.721, -5.405], [3.144, 5.451, -5.41], [1.576, 8.176, -5.441], [4.721, 8.177, -5.44], [4.717, 9.989, -4.762], [1.576, 9.989, -4.766], [-0.002, 1.808, -4.754], [4.717, 4.542, -4.749], [3.144, 1.807, -4.752], [1.571, 4.541, -4.75], [0.002, 7.277, -4.755], [3.148, 7.271, -4.76], [4.718, 9.988, -2.798], [1.573, 9.988, -2.798], [0.0, 1.816, -2.798], [4.718, 4.54, -2.798], [3.145, 1.816, -2.798], [1.573, 4.54, -2.798], [0.0, 7.264, -2.798], [3.145, 7.264, -2.798], [0.0, 0.0, -2.226], [3.145, 0.0, -2.226], [1.573, 2.724, -2.226], [0.0, 5.448, -2.226], [4.718, 2.724, -2.226], [3.145, 5.448, -2.226], [1.573, 8.172, -2.226], [4.718, 8.172, -2.226], [0.0, 0.0, -0.334], [3.145, 0.0, -0.334], [1.573, 2.724, -0.334], [0.0, 5.448, -0.334], [4.718, 2.724, -0.334], [3.145, 5.448, -0.334], [1.573, 8.172, -0.334], [4.718, 8.172, -0.334], [4.718, 9.988, 0.334], [1.573, 9.988, 0.334], [0.0, 1.816, 0.334], [4.718, 4.54, 0.334], [3.145, 1.816, 0.334], [1.573, 4.54, 0.334], [0.0, 7.264, 0.334], [3.145, 7.264, 0.334], [4.718, 9.988, 2.3], [1.573, 9.988, 2.3], [0.0, 1.816, 2.3], [4.718, 4.54, 2.3], [3.145, 1.816, 2.3], [1.573, 4.54, 2.3], [0.0, 7.264, 2.3], [3.145, 7.264, 2.3], [0.0, 0.0, 2.872], [3.145, 0.0, 2.872], [1.573, 2.724, 2.872], [0.0, 5.448, 2.872], [4.718, 2.724, 2.872], [3.145, 5.448, 2.872], [1.573, 8.172, 2.872], [4.718, 8.172, 2.872], [0.0, 0.001, 4.763], [3.145, 0.001, 4.763], [1.572, 2.73, 4.756], [0.0, 5.449, 4.776], [4.718, 2.73, 4.756], [3.146, 5.45, 4.775], [1.573, 8.171, 4.752], [4.718, 8.171, 4.752], [4.718, 9.977, 5.428], [1.573, 9.977, 5.429], [0.0, 1.824, 5.42], [4.718, 4.537, 5.444], [3.145, 1.824, 5.418], [1.573, 4.536, 5.444], [0.0, 7.279, 5.436], [3.146, 7.279, 5.436], [1.574, 2.691, 7.996], [4.717, 2.691, 7.995], [1.574, 8.155, 8.04], [4.718, 8.156, 8.04], [3.146, 7.287, 7.38], [6.291, 7.288, 7.381], [-0.0, 1.826, 7.367], [3.145, 1.827, 7.364], [4.718, 4.531, 7.426], [4.717, 9.973, 7.385], [1.574, 4.531, 7.426], [1.573, 9.973, 7.388], [3.146, 5.492, 7.941], [0.001, 5.491, 7.938], [3.146, 0.012, 7.906], [6.29, 0.01, 7.905], [0.004, 5.601, 9.791], [3.147, 5.605, 9.797], [3.147, 0.096, 9.752], [6.286, 0.091, 9.752], [1.576, 4.618, 10.626], [1.574, 10.061, 10.666], [4.716, 10.059, 10.675], [4.721, 4.617, 10.623], [4.713, 2.648, 9.9], [1.58, 8.148, 9.933], [4.715, 8.149, 9.933], [1.575, 2.648, 9.902], [0.004, 7.295, 11.201], [3.15, 7.291, 11.218], [6.291, 1.847, 11.04], [3.147, 1.841, 11.068], [3.15, 3.741, 12.932], [1.564, 8.624, 13.201], [4.756, 8.629, 13.217], [0.009, 3.709, 12.953], [4.733, 5.715, 13.814], [0.014, 0.01, 13.734], [1.572, 5.725, 13.814], [3.158, -0.028, 13.741], [4.71, 2.361, 14.754], [0.016, 7.819, 15.32], [1.6, 2.374, 14.764], [3.152, 7.82, 15.32], [4.742, 9.625, 16.571], [0.023, 4.382, 15.954], [1.573, 9.611, 16.642], [3.139, 4.429, 15.908], [4.719, 6.318, 17.368], [0.03, 0.951, 16.931], [1.591, 6.288, 17.399], [3.151, 0.889, 16.995], [4.722, 3.271, 18.212], [0.012, 8.467, 18.751], [1.567, 3.249, 18.371], [3.159, 8.585, 18.781]]}}], "notes_on_the_results": {"notes": ["in cell 1 the two interfaces together hold much more N than the semiconductor's formula gives, as the search could add and remove atoms; a real contact with less N to draw on could have another barrier", "in its cell the two crystals have mixed, so the interface isn't abrupt: the barrier there is that of the mixed layer found, and not of the contact's own crystal and face, and the interface energy includes the heat of that reaction, as far as this thin cell and short search let it go", "the search could add or remove atoms at the chemical potentials given, as if from a reservoir, and the interface energy includes what that gained; had the two crystals been their only source, with pure elements left over or the alloy's proportions shifted, the same cells would give 0.18 J/m², or less if those elements reacted in turn"]}, "run_times": ["structure search with the learned potential PET-MAD, 2 runs (180 to 181 atoms): 814 to 922 s each on 16 vCPUs (AMD EPYC).", "r²SCAN relaxation in our DFT code (180 atoms): 637 s on 16 vCPUs (Intel Xeon).", "r²SCAN single point in our DFT code (180 atoms): 2,087 s on 16 vCPUs (Intel Xeon)."]}